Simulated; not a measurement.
{"formula": "CaMnTi2O6", "space_group": "P4_2mc", "property": "lattice thermal conductivity", "of": {"temperature_K": 600}, "method": {"name": "the phonons' Boltzmann equation with three-phonon, four-phonon and isotope scattering but none by spins, and wave-like tunnelling between branches, on forces from r²SCAN+U", "program": "The DFT code, phono3py 4.13 and FourPhonon 1.3, with our own scripts for the force constants", "known_error": "In our test of r²SCAN near 300 K on 7 crystals with such strongly damped phonons, it was typically a factor of 1.4 from the measured value, and mostly too low. None of those was a metal or a magnet, or held hydrogen."}, "notes": ["The conductivity is a mean over directions, for the perfect lattice as it is at 0 K, whether or not that survives to this temperature.", "The force constants were fitted to the forces in 36 randomly displaced supercells, with Born charges found by perturbation theory with PBEsol+U, on the crystal as relaxed in that, with a U of 3.9 eV on Mn.", "The forces are those of the antiferromagnetic state that was calculated, at 0 K. Heat that the spins carry is left out, and so is their scattering of phonons. That scattering would lower the lattice's part, above all where the spins are disordered. In our test at 300 K, MnF₂, MnO and MnTe, and NiO and Fe₂O₃ with a U, came out at 0.7 to 1.4 times their measured conductivities, but Cr₂O₃ at 3.4 times.", "The strongest bonds set the cubic forces' share, which says little of a loosely held atom.", "The carriers' medians are weighted by the heat that each mode carries, and that of the free path needn't be the product of the other two. These medians follow whichever modes still carry the heat, so more scattering can raise them.", "Branches are counted from the lowest at each wavevector.", "The phonons' mesh has 125 wavevectors, and a listed mode's share of the heat is that of all its equivalent wavevectors together. The modes nearest Γ also stand for the longer waves that the mesh misses, so their shares, and those of the lowest frequencies, depend on the mesh.", "Tunnelling between branches is in the conductivity, and is left out of the shares of the heat and of the medians.", "An element's sites are numbered in the order in which the structure lists them.", "The heat capacity and the diffusivity too are the vibrations' alone.", "Wavevectors q are in the reciprocal axes of the conventional cell.", "The remaining notes are on the crystal's structure and ground state.", "The measured crystal that matches it was made under high pressure, and may be only metastable at normal pressure.", "In our tests on oxides of divalent Mn or Ni, the gap in r²SCAN with a U was mostly too narrow, by up to 1.8 eV.", "r²SCAN+U can choose the wrong magnetic order, or give one to a crystal that really has none."], "caution": "Some of these results are doubtful; see the notes after them.", "values": {"conductivity_W_per_m_K": 2.6, "conductivity_by_axis_W_per_m_K": {"a": 2.7, "b": 2.7, "c": 2.2}, "isotopically_pure_conductivity_W_per_m_K": 2.6, "conductivity_in_100_nm_grains_W_per_m_K": 2.4, "conductivity_by_axis_within_one_100_nm_grain_W_per_m_K": {"a": 2.6, "b": 2.6, "c": 2.1}, "frequency_below_which_heat_is_carried_in_100_nm_grains_cm-1": {"50%": 78, "90%": 330}, "percent_of_heat_by_the_lowest_three_branches_in_100_nm_grains": 62, "lattice_thermal_diffusivity_mm2_per_s": 0.72, "isochoric_heat_capacity_MJ_per_m3_K": 3.57, "heat_carriers": {"median_free_path_nm": 8.2, "median_speed_km_per_s": 4.1, "median_lifetime_ps": 2.2, "percent_of_heat_capacity_that_carries_half_the_heat": 0.3}, "frequency_below_which_heat_is_carried_cm-1": {"50%": 77, "90%": 306}, "percent_of_heat_by_frequency_cm-1": {"0 to 50": 25, "50 to 100": 43, "100 to 150": 6, "150 to 200": 5, "200 to 250": 6, "250 to 300": 4, "300 to 350": 3, "350 to 400": 2, "400 to 450": 2, "over 450": 3}, "percent_of_heat_by_branch": {"1": 27, "2": 26, "3": 15, "4": 0, "5": 0, "6": 0, "7 to 120": 31}, "modes_that_carry_the_most_heat": [{"branch": 1, "at": "q = (1/5, 0, 0)", "equivalent_wavevectors": 4, "frequency_cm-1": 41, "speed_km_per_s": 4.4, "lifetime_ps": 8.7, "percent_of_heat": 8.9}, {"branch": 3, "at": "q = (1/5, 0, 0)", "equivalent_wavevectors": 4, "frequency_cm-1": 78, "speed_km_per_s": 8.2, "lifetime_ps": 2.2, "percent_of_heat": 7.8}, {"branch": 2, "at": "q = (1/5, 0, 0)", "equivalent_wavevectors": 4, "frequency_cm-1": 42, "speed_km_per_s": 4.5, "lifetime_ps": 7.2, "percent_of_heat": 7.6}, {"branch": 2, "at": "q = (1/5, 0, 1/5)", "equivalent_wavevectors": 8, "frequency_cm-1": 57, "speed_km_per_s": 4.2, "lifetime_ps": 4.4, "percent_of_heat": 7.0}, {"branch": 3, "at": "q = (0, 0, 1/5)", "equivalent_wavevectors": 2, "frequency_cm-1": 73, "speed_km_per_s": 7.6, "lifetime_ps": 3.1, "percent_of_heat": 4.6}, {"branch": 1, "at": "q = (0, 0, 1/5)", "equivalent_wavevectors": 2, "frequency_cm-1": 40, "speed_km_per_s": 4.2, "lifetime_ps": 9.4, "percent_of_heat": 4.3}, {"branch": 2, "at": "q = (0, 0, 1/5)", "equivalent_wavevectors": 2, "frequency_cm-1": 40, "speed_km_per_s": 4.2, "lifetime_ps": 9.4, "percent_of_heat": 4.3}, {"branch": 1, "at": "q = (1/5, 1/5, 0)", "equivalent_wavevectors": 4, "frequency_cm-1": 57, "speed_km_per_s": 4.2, "lifetime_ps": 4.9, "percent_of_heat": 3.8}], "heat_capacity_weighted_anharmonic_linewidth_percent_of_frequency": 7.6, "cubic_forces_at_classical_thermal_displacements_percent_of_harmonic": 20, "four_phonon_percent_of_heat_carrying_phonons_scattering": 15, "tunnelling_percent_of_conductivity": 57}, "structure": {"cell": {"a": 7.526, "c": 7.628}, "sites": [["Ca", "2a", 0, 0, 0], ["Ca", "2b", 0.5, 0.5, 0.0525], ["Mn", "2c", 0, 0.5, 0.0225], ["Mn", "2c", 0, 0.5, 0.5809], ["Ti", "8f", 0.245, 0.2574, 0.285], ["O", "4d", 0.1943, 0, 0.7371], ["O", "4d", 0.2977, 0, 0.3314], ["O", "4e", 0.2093, 0.5, 0.2023], ["O", "4e", 0.3052, 0.5, 0.8063], ["O", "8f", 0.1975, 0.3026, 0.5208]], "relaxed_in": "r²SCAN+U (U = 1.7 eV on Mn and 1.4 eV on Ti)", "starting_structure": "a measured one from the Crystallography Open Database"}, "ground_state": {"method": "r²SCAN+U", "program": "dft", "energy_above_hull_meV_per_atom": 14, "magnetic_order": "antiferromagnetic"}, "notes_on_the_results": {"notes": ["The conductivity would be 8% higher without four-phonon scattering, and unchanged in the relaxation-time approximation.", "Our own correction for the longest sound waves, which phono3py's mesh samples poorly, gives 10% of the conductivity.", "The grains' walls are taken to scatter every phonon. The conductivity in grains includes 1.5 W/(m K) of tunnelling, which was calculated again with the walls' scattering added to the modes' widths. The values by axis within one grain include tunnelling.", "Tunnelling isn't calculated again for the mean values without four-phonon scattering and with one isotope of each element, but is held at 1.5 W/(m K).", "By the fitted force constants, the lowest optical mode at Γ is 90 cm⁻¹, moving the atoms mostly perpendicular to c, with 45% of its kinetic energy on Ca (28% on Ca1 and 17% on Ca2), 23% on Mn (21% on Mn1), 19% on O and 13% on Ti; and the lowest mode of the waves that double the cell, at Z, is 81 cm⁻¹, moving the atoms mostly perpendicular to c, with 35% of its kinetic energy on Mn (30% on Mn1), 29% on Ti, 19% on O and 17% on Ca (10% on Ca2). A mode can be low because its atoms are heavy, so these shares needn't show which atom is held most loosely.", "At 600 K its phonons are strongly damped. Heat then also shifts their frequencies, which is left out, and can change the value by a third or more.", "A separate calculation of its harmonic spectrum, by frozen waves, found no imaginary mode at its own wavevectors."]}, "run_times": {"this_property": ["Drawing of randomly displaced supercells: 3 s on 4 vCPUs (AMD EPYC).", "r²SCAN+U single point, 40 runs (spin-polarised): from 36 s (160 atoms, 4 k-points) to 5.6 min (200 atoms, 12 k-points) on 16 vCPUs (AMD EPYC), summing to 61 min.", "PBEsol+U single point (40 atoms, 3×3×3 k-mesh, spin-polarised): 53 s on 4 vCPUs (AMD EPYC).", "PBEsol+U single point (40 atoms, 5×5×5 k-mesh, spin-polarised): 29 s on 16 vCPUs (AMD EPYC).", "PBEsol+U relaxation (40 atoms, 3×3×3 k-mesh, spin-polarised, 6 steps): 28 s on 16 vCPUs (AMD EPYC).", "PBEsol+U single point with band energies, 2 runs (40 atoms, 5×5×5 k-mesh, spin-polarised): 44 s (bands at 8 k-points) and 61 s (bands at 36 k-points) on 16 vCPUs (AMD EPYC).", "PBEsol+U DFPT permittivity and Born charges with their ground state (40 atoms, 36 k-points, further k-points of its own for the field's response, spin-polarised): 2.6 min on 16 vCPUs (AMD EPYC).", "phono3py and FourPhonon, phonon Boltzmann transport with three-phonon scattering and randomly sampled four-phonon processes, after a fit of force constants to given forces (40 atoms, 125 three-phonon q-points): 5.0 min on 16 vCPUs (AMD EPYC).", "Together these used 19 vCPU-hours."]}}